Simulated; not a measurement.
{"property": "core-level binding energies and their shifts (XPS)", "surface": "bare bixbyite In₂O₃(111)", "species": "Hf(NMe2)4 (tetrakis(dimethylamido)hafnium), adsorbed whole. Its Hf is bonded to 1 O of the surface; 2 of its N are each bonded to 1 In of the surface.", "structure_from": "r²SCAN+rVV10 in our DFT code relaxed it, after a search with a learned potential. It's the lowest structure found in which the adsorbate stays whole, and its reactions, which may lead lower, weren't searched for. In that functional it lies at -3.36 eV from the clean slab and the free adsorbate.", "series": ["Core levels after adsorption of compounds of Hf on bare bixbyite In₂O₃(111), changing the ligands", "Core levels after adsorption of the compounds M(NMe2)4 on bare bixbyite In₂O₃(111), changing the central atom M", "Core levels after adsorption of Hf(NMe2)4 on bare oxides, changing the oxide", "Core levels after adsorption of Hf(NMe2)4 on bixbyite In₂O₃(111), changing how the surface is ended"], "slab": "The slab was cut from the bulk crystal, with 3 trilayers, of which the lowest is held. Its back is bare and relaxed. Here its cell has 72 O, 48 In, Hf, 8 C, 4 N and 24 H in all, on 1.78 nm², which makes 0.56 of the added species per nm².", "definition": "A binding energy is the energy that takes one electron out of that atom's core shell, with the other electrons relaxed and the nuclei held, as in the main line of an X-ray photoelectron spectrum (XPS). It counts from the clean face's vacuum level, with the substrate's own lines held where they are on the clean face, as spectra are aligned in practice. A measured spectrum counts from the sample's Fermi level, and so lies several eV lower, so it's the distances between the lines here, the substrate's included, that compare with one. A shift is this line less the other, so that a positive one is a higher binding energy. Its initial-state part is the change in the depth of the shell's Kohn–Sham level without a hole, and its final-state part is the rest, which is negative where the hole is better screened. Satellites, multiplets and vibrations are left out.", "method": "Plane-wave PAW DFT in VASP 6.6.1, in r²SCAN, HSE06 and PBEsol, all on that one structure, with a cutoff of 450 eV, real-space projectors, Gaussian smearing of 0.05 eV, the Γ point, and the Coulomb kernel cut off across the vacuum. The PAW files are O, In_d, Hf_sv_GW, C, N_GW and H. Each energy is the difference of two self-consistent total energies, with and without the hole (ΔSCF). The hole is spherical and has no spin, and the rest of the core is frozen. The runs have no spin. The electron leaves the slab. Our own classical correction turns the thin slab, with a hole in every cell, into a thick solid with one hole. It treats the hole as a charge in a layered dielectric (after Komsa and Pasquarello, Phys. Rev. Lett. 110, 095505, 2013), whose permittivity is the slab's own answer to a field in r²SCAN. With a hole the bands' fillings are held, with few or no empty bands, so VASP's warnings of too few bands and of their order are expected. The energy is minimised until a step gains under 3 meV, or for at most 16 steps (twice, if those still gain over 30), in PBEsol from the ground state's orbitals, and then in each other functional from the last one's. That aims at the state which grows out of the ground state, though where the hole pulls an empty level down, electrons can drift into it. Charges are Bader's, from critic2, and count the hole's own. They're only a rough guide to a shift, since a hole makes its atom's basin swell, and the border between two atoms of one element moves easily. So a species' gain of Bader electrons overstates what the hole draws from the slab, most of all where its atom is bonded to the surface. A bond here is a distance within about 0.4 Å of the sum of two covalent radii.", "scale": "The calculation gives only differences, so each functional is made to match one measured line of each element, which no shift depends on: Hf 4f7/2 at 14.2 eV from the Fermi level in hafnium (as given by the X-Ray Data Booklet), with HSE06 made to match r²SCAN on HfCl4 gas instead; N 1s at 405.52 eV in NH3 gas (as given by Jana and Herbert, 2023); C 1s at 290.84 eV in CH4 gas (as given by Wang and Chong, 2025); In 3d5/2 at 443.9 eV from the Fermi level in indium (as given by the X-Ray Data Booklet), with HSE06 made to match r²SCAN on InMe3 gas instead; O 1s at 539.9 eV in H2O gas (as given by Ozaki et al., 2016). ", "known_errors": "Our lab check was on OH, water and small molecules on oxides, half of them on TiO₂. r²SCAN missed 14 measured shifts between two lines of one element in one sample by 0.30 eV on average, or 11% of their mean size (HSE06 by 0.31 eV and PBEsol by 0.29 eV), and by 1.1 at most, and had the right sign in 14 of the 14 of 0.2 eV or more. It missed 4 distances between lines of unlike elements by 0.34 eV on average, or 0.16% (HSE06 by 0.26 eV and PBEsol by 0.53 eV), and by 0.5 at most. That met our own marks. It had no case like this one, with such a species on this sort of substrate, so these values' errors may be larger. A transition metal's own line in a compound is less sure: r²SCAN missed 6 measured shifts of Ti, Cr, Fe and Co between gases by 0.45 eV on average, or 18% (HSE06 by 0.30 eV). The scale of Hf and In is set in a metallic crystal, and carries over to other materials less well. On such scales r²SCAN's binding energies of gases were off from measurements by -0.1 to +0.1 eV for Sn, -1.2 to -0.3 eV for Ti, -1.1 to -0.3 eV for Cr, +0.3 to +0.4 eV for Fe and +0.2 to +0.9 eV for Co (at most 0.3%), and no other element was tested. A distance between such a line and another element's has that error too, and shifts between like compounds should be surer. On the molecules by which we chose the PAW files, r²SCAN's shifts differed on average from those of all-electron PySCF, whose whole core relaxes, by 0.04 eV for Hf (2%; 3 molecules; 0.25 eV in the final-state part alone), 0.04 eV for N (1%; 8 molecules; 0.02 eV in the final-state part alone), 0.05 eV for C (1%; 10 molecules; 0.03 eV in the final-state part alone), 0.04 eV for In (2%; 3 molecules; 0.08 eV in the final-state part alone) and 0.03 eV for O (2%; 8 molecules; 0.05 eV in the final-state part alone). In tests on a few insulators and semiconductors, a line moved by 0.03 eV on average and 0.16 at most with the holes twice as far apart, at the same coverage (21 holes, in PBEsol); by 0.03 eV on average and 0.10 at most with a thicker slab (9 holes, in PBEsol); by 0.01 eV on average and 0.08 at most with a finer k-mesh (15 holes, in PBEsol); by 0.03 eV on average and 0.13 at most with a cutoff of 600 eV and exact projectors (9 holes, in r²SCAN). Between our thin slabs of one compound, the distance of the substrate's own lines from each other varies by up to about 0.4 eV (0.7 in SrTiO₃). No shift of a surface species from a free molecule was checked against measurements, and such a one also has the error of the face's vacuum level. The lines are for this coverage, and include the field of the species in the other cells. In three PBEsol tests outside metals, a quarter of the coverage moved a line by 0.14 to 0.37 eV, or 14 to 27% of the species' change to the vacuum level. A line also depends on its structure: bonds 0.02 Å shorter moved one molecule's Hf 4f by 0.22 eV.", "substrate": {"about": "Its own lines are of a hole on one atom near the clean slab's middle, which is only 4 Å under its outermost atoms, moved by their initial-state shifts to the mean of that element's atoms there.", "binding_energy_eV": {"In 3d5/2": {"r²SCAN": 449.37, "HSE06": 449.38, "PBEsol": 449.3}, "O 1s": {"r²SCAN": 534.94, "HSE06": 534.9, "PBEsol": 535.11}}, "standard_deviation_of_those_atoms'_levels_in_r²SCAN_eV": {"In": 0.1, "O": 0.14}, "electronic_permittivity_in_the_slab's_middle_in_r²SCAN": 4.5, "change_of_the_vacuum_level_from_the_clean_face's_in_r²SCAN_eV": -0.66}, "lines": [{"line": "Hf 4f7/2", "atom": "Hf1", "which_is": "Hf in Hf(NMe2)4, bonded to 4 N, and to O of the surface", "atoms_like_it_with_itself": 1, "bond_lengths_ang": {"N": [1.99, 2.08, 2.21, 2.22], "surface O": [2.19]}, "height_over_the_clean_face's_outermost_heavy_atom_ang": 1.7, "binding_energy_eV": {"r²SCAN": 20.95, "HSE06": 20.93, "PBEsol": 20.64}, "shifts": [{"from": "free Hf(NMe2)4's Hf bonded to 4 N", "eV": {"r²SCAN": 0.76, "HSE06": 0.74, "PBEsol": 0.72}, "initial-state_part_in_r²SCAN_eV": 1.75, "final-state_part_in_r²SCAN_eV": -0.99}], "in_r²SCAN": {"bader_charge_without_and_with_the_hole_e": [2.39, 2.38], "species'_gain_of_bader_electrons_with_the_hole": 0.24, "correction_for_the_hole's_images_already_included_eV": 2.09}}, {"line": "N 1s", "atom": "N2", "which_is": "N in Hf(NMe2)4, bonded to 2 C and Hf, and to In of the surface", "atoms_like_it_with_itself": 2, "bond_lengths_ang": {"C": [1.47, 1.47], "Hf": [2.22], "surface In": [2.3]}, "height_over_the_clean_face's_outermost_heavy_atom_ang": 1.2, "binding_energy_eV": {"r²SCAN": 403.71, "HSE06": 403.78, "PBEsol": 403.85}, "shifts": [{"from": "free Hf(NMe2)4's N bonded to 2 C and Hf", "eV": {"r²SCAN": 0.75, "HSE06": 0.78, "PBEsol": 0.72}, "initial-state_part_in_r²SCAN_eV": 1.95, "final-state_part_in_r²SCAN_eV": -1.2}], "in_r²SCAN": {"bader_charge_without_and_with_the_hole_e": [-1.27, -1.21], "species'_gain_of_bader_electrons_with_the_hole": 0.23, "range_of_the_like_atoms'_initial-state_shifts_from_this_one_eV": [0.0, 0.07], "correction_for_the_hole's_images_already_included_eV": 1.99}}, {"line": "C 1s", "atom": "C3", "which_is": "C in Hf(NMe2)4, bonded to 3 H and N", "atoms_like_it_with_itself": 8, "bond_lengths_ang": {"H": [1.1, 1.1, 1.1], "N": [1.45]}, "height_over_the_clean_face's_outermost_heavy_atom_ang": 2.5, "binding_energy_eV": {"r²SCAN": 290.85, "HSE06": 290.84, "PBEsol": 290.8}, "shifts": [{"from": "free Hf(NMe2)4's C bonded to 3 H and N (the mean of 8 such atoms, at 290.92 eV in r²SCAN, which lie from 290.85 to 290.98)", "eV": {"r²SCAN": -0.07, "HSE06": -0.1, "PBEsol": -0.09}, "initial-state_part_in_r²SCAN_eV": 1.05, "final-state_part_in_r²SCAN_eV": -1.12}], "in_r²SCAN": {"bader_charge_without_and_with_the_hole_e": [0.32, -0.78], "species'_gain_of_bader_electrons_with_the_hole": 0.14, "range_of_the_like_atoms'_initial-state_shifts_from_this_one_eV": [-0.46, 0.57], "correction_for_the_hole's_images_already_included_eV": 2.11}}, {"line": "N 1s", "atom": "N4", "which_is": "N in Hf(NMe2)4, bonded to 2 C and Hf", "atoms_like_it_with_itself": 2, "bond_lengths_ang": {"C": [1.45, 1.46], "Hf": [2.08]}, "height_over_the_clean_face's_outermost_heavy_atom_ang": 3.7, "binding_energy_eV": {"r²SCAN": 402.92, "HSE06": 402.9, "PBEsol": 403.1}, "shifts": [{"from": "free Hf(NMe2)4's N bonded to 2 C and Hf", "eV": {"r²SCAN": -0.04, "HSE06": -0.1, "PBEsol": -0.02}, "initial-state_part_in_r²SCAN_eV": 0.93, "final-state_part_in_r²SCAN_eV": -0.97}], "in_r²SCAN": {"bader_charge_without_and_with_the_hole_e": [-1.27, -1.19], "species'_gain_of_bader_electrons_with_the_hole": 0.19, "range_of_the_like_atoms'_initial-state_shifts_from_this_one_eV": [0.0, 0.16], "correction_for_the_hole's_images_already_included_eV": 2.23}}, {"line": "In 3d5/2", "atom": "In5", "which_is": "surface In bonded to 5 O, and to N of the species", "atoms_like_it_with_itself": 2, "bond_lengths_ang": {"O": [2.14, 2.17, 2.18, 2.2, 2.31], "species N": [2.3]}, "height_over_the_clean_face's_outermost_heavy_atom_ang": -1.0, "binding_energy_eV": {"r²SCAN": 449.43, "HSE06": 449.47, "PBEsol": 449.32}, "shifts": [{"from": "the substrate's own line", "eV": {"r²SCAN": 0.07, "HSE06": 0.08, "PBEsol": 0.03}, "initial-state_part_in_r²SCAN_eV": 0.07, "final-state_part_in_r²SCAN_eV": 0.0}], "in_r²SCAN": {"bader_charge_without_and_with_the_hole_e": [1.89, 2.3], "correction_for_the_hole's_images_already_included_eV": 1.83}}, {"line": "O 1s", "atom": "O6", "which_is": "surface O bonded to 3 In, and to Hf of the species", "atoms_like_it_with_itself": 1, "bond_lengths_ang": {"In": [2.17, 2.18, 2.24], "species Hf": [2.19]}, "height_over_the_clean_face's_outermost_heavy_atom_ang": -0.4, "binding_energy_eV": {"r²SCAN": 535.12, "HSE06": 535.09, "PBEsol": 535.26}, "shifts": [{"from": "the substrate's own line", "eV": {"r²SCAN": 0.18, "HSE06": 0.18, "PBEsol": 0.16}, "initial-state_part_in_r²SCAN_eV": 0.05, "final-state_part_in_r²SCAN_eV": 0.13}], "in_r²SCAN": {"bader_charge_without_and_with_the_hole_e": [-1.31, -0.83], "correction_for_the_hole's_images_already_included_eV": 1.87}}], "agreement_of_the_functionals": {"shifts_whose_sign_they_agree_on": 3, "shifts_whose_sign_they_disagree_on": 0, "other_shifts_within_0.1_eV_of_zero_in_one_or_more": 3, "their_mean_span": "0.05 eV, or 16% of the shifts' mean size"}, "clean_face's_top_atoms'_binding_energies_in_r²SCAN_eV": ["O bonded to 3 In, 0.0 Å deep: 534.11", "In bonded to 6 O, 0.8 Å deep: 448.85", "In bonded to 6 O, 1.1 Å deep: 449.18", "In bonded to 5 O, 0.9 Å deep: 449.55", "O bonded to 4 In, 1.8 Å deep: 534.76", "O bonded to 3 In, 0.4 Å deep: 534.51", "O bonded to 3 In, 0.5 Å deep: 534.94"], "structure": {"about": "In Å, with z along the outward normal. The atoms with lines are numbered, and the rest of the species and the slab's nearest atoms follow.", "cell_ang": [[14.324, 0.0, 0.0], [-7.162, 12.405, 0.0], [0.0, 0.0, 24.0]], "atoms": ["Hf1 0.00 0.00 0.00", "N2 2.01 0.76 -0.53", "C3 -0.88 2.54 0.78", "N4 0.55 -0.64 1.91", "In5 1.53 1.18 -2.74", "O6 -0.38 0.36 -2.13", "C -1.86 -2.15 -0.32", "N -0.45 -2.04 -0.71", "C 0.24 -3.24 -0.25", "H -2.36 -3.00 -0.81", "H -1.97 -2.31 0.77", "H -2.43 -1.24 -0.59", "H 0.19 -3.35 0.84", "H 1.30 -3.21 -0.54", "H -0.20 -4.15 -0.69", "C 2.62 1.91 0.16", "C 2.94 -0.37 -0.37", "H 2.06 2.82 -0.04", "H 2.67 1.73 1.24", "H 3.65 2.07 -0.19", "H 2.46 -1.32 -0.65", "H 3.29 -0.46 0.66", "H 3.83 -0.26 -1.00", "C -2.84 1.16 1.04", "N -1.46 1.21 0.62", "H -3.25 0.17 0.92", "H -3.45 1.85 0.45", "H -2.93 1.45 2.10", "H 0.14 2.57 0.38", "H -1.46 3.28 0.21", "H -0.83 2.84 1.83", "C 1.54 -1.62 2.32", "C -0.05 -0.11 3.12", "H 2.02 -2.11 1.47", "H 2.34 -1.15 2.92", "H 1.10 -2.40 2.95", "H -0.81 0.64 2.89", "H -0.52 -0.90 3.72", "H 0.70 0.36 3.77", "O 3.46 1.84 -3.39", "O 1.17 1.18 -4.89", "In -2.34 0.95 -2.88", "O 1.33 3.32 -2.25", "In -0.29 -1.72 -2.98", "O 1.82 -1.08 -3.15", "O -3.95 0.04 -1.75", "O -1.99 2.94 -2.14", "O -0.45 -3.82 -3.29", "O -0.43 -6.33 -2.23", "O 5.26 3.37 -2.08", "In 5.42 1.31 -2.72", "In 3.57 -2.21 -3.10", "In -4.20 -1.82 -2.75", "O -2.32 -1.19 -3.57", "O 4.98 -0.62 -3.60", "O -3.63 -3.81 -3.37", "In 1.16 -5.28 -3.11", "In -2.10 -5.26 -2.90", "In 3.33 4.00 -2.63", "O 6.89 0.16 -1.74", "In -0.48 4.33 -2.64", "O 3.03 -4.35 -3.10", "O 8.75 3.10 -1.73"]}, "run_times": ["the ground state of a slab in VASP, in PBEsol and then r²SCAN and then HSE06, with its answer to a field (157 atoms): 7,104 s on 16 vCPUs (AMD EPYC).", "a core hole of a slab in VASP, in PBEsol and then r²SCAN and then HSE06, 6 runs (157 atoms): 3,280 to 4,840 s each on 16 vCPUs (AMD EPYC, Intel Xeon)."]}